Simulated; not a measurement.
{"formula": "Pt4GaSb", "space_group": "P4/mmm", "property": "relaxed structure and formation energy", "method": {"name": "r²SCAN", "program": "our DFT code", "known_error": "On alloys and other crystals with few anions or none in our tests, it missed measured formation enthalpies by 0.05 eV per atom and volumes by 1.5% on average. Its competing phases and elements may have used any of our builds. Put on one zero, their energies agreed within 0.13 meV per atom in nine of ten, but about one magnetic run in fifty ended in another state."}, "notes": ["A learned potential took the relaxation's first steps, and DFT finished it. No distortion of lower symmetry was looked for, except any that an order of spins or orbitals brings, so the crystal may be unstable against one.", "The values with spin–orbit coupling rest on a further run, with no atom moved. All the others leave it out. In our tests on six compounds, our DFT code and VASP differed by 0.01 eV per atom on average in the coupling's effect on the formation energy.", "The hull is built from a list of measured and predicted phases of these elements, in the same method. Most of those were relaxed by a learned potential and then loosely by DFT, which in a few left the potential's cell as it was.", "In our tests the cohesive energies of 22 transition metals missed by 0.4 eV per atom on average, and a compound carries its elements' errors in proportion.", "The states at the Fermi level are averaged over about 0.1 eV.", "The formation energy is relative to fcc Pt, α-Ga and rhombohedral Sb.", "Our list of phases has no other structure of this formula, so none was compared."], "structure": {"cell": {"a": 3.984, "c": 6.767}, "sites": [["Pt", "4i", 0, 0.5, 0.2331], ["Ga", "1a", 0, 0, 0], ["Sb", "1d", 0.5, 0.5, 0.5]], "relaxed_in": "r²SCAN", "before_relaxation": {"source": "a calculated one from the Alexandria database", "space_group": "P4/mmm", "cell": {"a": 4.009, "c": 6.866}, "sites": [["Pt", "4i", 0, 0.5, 0.2336], ["Ga", "1a", 0, 0, 0], ["Sb", "1d", 0.5, 0.5, 0.5]]}}, "values": {"formation_energy_eV_per_atom": -0.438, "energy_above_hull_meV_per_atom": 28, "cohesive_energy_eV_per_atom": 5.12, "band_gap_eV": 0.0, "states_at_fermi_level_per_eV_per_atom": 0.29, "unenhanced_sommerfeld_coefficient_mJ_per_K2_per_mol_of_atoms": 0.69, "density_g_per_cm3": 15.02, "volume_Å3_per_atom": 17.9, "magnetic_order": "none", "formation_energy_with_spin_orbit_eV_per_atom": -0.39, "band_gap_with_spin_orbit_eV": 0.0, "states_at_fermi_level_with_spin_orbit_per_eV_per_atom": 0.3, "dimensions_of_bonding": 3, "is_polar": false, "nearest_neighbours_Å": {"Pt–Ga": 2.54, "Pt–Sb": 2.69}, "neighbours": {"Pt": "2 Ga at 2.54 Å, 2 Sb at 2.69 Å and 5 Pt (4 at 2.82 and 1 at 3.15 Å)", "Ga": "8 Pt at 2.54 Å [cube]", "Sb": "8 Pt at 2.69 Å [distorted cube]"}, "shortest_distances_of_other_pairs_Å": {"Ga–Ga": 3.98, "Sb–Sb": 3.98}, "lowest_mixture_of_other_formulas": [{"formula": "Pt3Ga", "space_group": "P4/mbm", "share_of_atoms": 0.667, "formation_energy_eV_per_atom": -0.48, "structure_is_from": "the Materials Project"}, {"formula": "Pt3Sb2", "space_group": "R32", "share_of_atoms": 0.208, "formation_energy_eV_per_atom": -0.387, "structure_is_from": "our own calculations"}, {"formula": "PtSb2", "space_group": "Pa-3", "share_of_atoms": 0.125, "formation_energy_eV_per_atom": -0.53, "structure_is_from": "the Materials Project"}], "energy_above_that_mixture_meV_per_atom": 28}, "notes_on_the_results": {"notes": ["No lower state came from starting with parallel spins.", "Its electrons could fill whole bands, but these overlap the next by at least 1.79 eV."]}, "run_times": {"relaxation_and_ground_state": ["The learned potential PET-MAD, first guess at the structure, which DFT may not use (6 atoms): 14 s on 4 vCPUs (AMD EPYC).", "Our DFT code, r²SCAN single point, 5 runs (6 atoms): from 6 s (294 k-points, light settings) to 11 s (810 k-points) on 4 vCPUs (AMD EPYC), summing to 43 s.", "Our DFT code, r²SCAN relaxation (6 atoms, 384 k-points, 7 steps): 18 s on 4 vCPUs (AMD EPYC).", "Our DFT code, r²SCAN single point with band energies (6 atoms, 392 k-points, bands at 205 k-points): 19 s on 4 vCPUs (AMD EPYC).", "Our DFT code, r²SCAN single point with density of states (6 atoms, 216 k-points, 1,728-point k-mesh for the density of states): 21 s on 4 vCPUs (AMD EPYC).", "Our DFT code, r²SCAN+SOC single point with density of states (6 atoms, 216 k-points, 1,728-point k-mesh for the density of states): 16 s on 16 vCPUs (AMD EPYC).", "Together these used 12 vCPU-minutes."]}}